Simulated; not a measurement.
{"formula": "Ba3Cu2In9", "space_group": "Immm", "property": "electric field gradients and quadrupole couplings", "method": {"name": "r²SCAN", "program": "dft", "known_error": "In our tests on 74 crystals, 83 quadrupole couplings of various elements lay typically 10% from the measured ones, and within 25% four times in five, though small ones can be far off."}, "notes": ["The gradients are for atoms at rest. Vzz is the tensor's principal value of largest size. A coupling is the size of eQVzz/h, for the isotope's tabulated quadrupole moment Q (Stone, IAEA, INDC(NDS)-0833, 2021). A site's number counts its element's sites in the structure's order.", "Spin–orbit coupling is left out, which can move the gradients at and beside In. In our tests it moved some heavy elements' by next to nothing, and Bi's in Bi₂Se₃ by over half."], "caution": "Some of these results are doubtful; see the notes after them.", "values": {"sites": {"Ba1": {"Vzz_1e21_V_per_m2": null}, "Ba2": {"Vzz_1e21_V_per_m2": -3.01, "asymmetry": 0.86, "isotope": "137Ba", "quadrupole_coupling_size_MHz": 17.2, "highest_NQR_line_MHz": 9.58}, "Cu": {"Vzz_1e21_V_per_m2": -1.22, "asymmetry": 0.43, "Vzz_axis": "along c", "isotope": "63Cu", "quadrupole_coupling_size_MHz": 6.51, "highest_NQR_line_MHz": 3.35}, "In1": {"Vzz_1e21_V_per_m2": -7.54, "asymmetry": 0.47, "isotope": "115In", "quadrupole_coupling_size_MHz": 141, "highest_NQR_line_MHz": 23.0}, "In2": {"Vzz_1e21_V_per_m2": 8.0, "asymmetry": 0.81, "isotope": "115In", "quadrupole_coupling_size_MHz": 149, "highest_NQR_line_MHz": 23.5}, "In3": {"Vzz_1e21_V_per_m2": 4.67, "asymmetry": 0.43, "isotope": "115In", "quadrupole_coupling_size_MHz": 87.2, "highest_NQR_line_MHz": 14.3}}}, "structure": {"cell": {"a": 4.935, "b": 11.103, "c": 14.036}, "sites": [["Ba", "2a", 0, 0, 0], ["Ba", "4i", 0, 0, 0.3103], ["Cu", "4h", 0, 0.2213, 0.5], ["In", "2d", 0.5, 0, 0.5], ["In", "8l", 0, 0.2817, 0.1302], ["In", "8l", 0, 0.3618, 0.3425]], "relaxed_in": "r²SCAN", "starting_structure": "a guess, made by putting other elements into a known structure and scaling its cell"}, "ground_state": {"method": "r²SCAN", "program": "dft", "energy_above_hull_meV_per_atom": 107, "magnetic_order": "none"}, "notes_on_the_results": {"notes": ["In 10²¹ V/m², Vzz comes out as +0.13 (asymmetry 0.39) at Ba1. That isn't given as a value, since it changes much with the k-points.", "By Löwdin's projections, Cu's d orbitals hold 9.78 electrons, and dxy + dx²−y² − (dxz + dyz)/2 − dz² is +0.02, with z along the axis of Vzz. These counts move charge from anions to cations, so they compare only between sites with like neighbours, and to about 0.03 electron. A positive imbalance makes Vzz more positive, but uneven p orbitals, which aren't counted, often outweigh it.", "At Ba2, In1, In2 and In3, a coarser mesh of k-points may change the gradient by up to a quarter, or by 0.04 × 10²¹ V/m² where it is small.", "Where the asymmetry is near 1, Vzz's sign and axis say little."]}, "run_times": {"this_property": ["r²SCAN single point with electric field gradients, 2 runs (14 atoms): 17 s (288 k-points) and 24 s (640 k-points) on 16 vCPUs (AMD EPYC).", "r²SCAN single point (14 atoms, 288 k-points): 22 s on 16 vCPUs (AMD EPYC).", "Together these used 17 vCPU-minutes."]}}